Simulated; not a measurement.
{"molecule": "Ir(C4H6)", "what": "How (butadiene)iridium ionises, takes up an electron and breaks into ions, in the gas", "formula": "C4H6Ir", "ligands": {"C4H6": "butadiene"}, "about": "Each species is calculated as one molecule in vacuum, in its lowest form found. Molecules are chosen to fill series, and some have never been made.", "series": ["The ions of M(C4H6), in the gas", "The ions of IrL (L neutral), in the gas", "Ions by the loss of C4H6 from M(C4H6), in the gas", "Ions by the loss of L from IrL (L neutral), in the gas"], "method": {"program": "PySCF 2.15.1, with density fitting. Our own code converges most of its orbitals, by direct minimisation, moves the atoms, and does some of its sums in a faster order.", "structures": "Relaxed in ωB97X-D3(BJ) and def2-TZVP (def2-SVP on C and H past 12 atoms), with core potentials beyond Kr, and with diffuse s and p functions for an anion. Differences of its forces gave the harmonic vibrations. Hirshfeld's charges and spins rest on spherical, spin-restricted Hartree–Fock atoms in their ground configurations, with fractional fillings.", "search": "A neutral's shapes, conformers and spins were searched with the learned potential OrbMol-v2, and then with DFT. Each ion was relaxed in its likely spins, first in def2-SVP, from the neutral's structure, from forms that the potential proposed and, with up to 8 atoms, from stretched and bent ones. It's the lowest form that any start reached, even if its bonds changed. Other isomers weren't searched for, and may lie lower.", "energies": "Differences of single points on those structures, with all electrons and scalar relativity (X2C), in x2c-TZVPPall with diffuse s, p and d functions (on H, x2c-TZVPall with a diffuse s). Each electronic state is the lowest found in ωB97X-D3(BJ), and the other methods start from it. Open shells are unrestricted, and so is a singlet where that was found to lower it. The main method is ωB97M-V, whose VV10 term is added after convergence, and B2GP-PLYP is a double hybrid. Each species has the spin that is lowest in ωB97M-V, unless all three other functionals put another lower. PBE0, and r²SCAN more so, tend to spread a hole or an extra electron too widely, which makes such ions too stable. An anion counts only if it holds its electron, in ωB97M-V and at its own structure, since the energy of one that doesn't depends on the basis.", "CCSD(T)": "On BHandHLYP's determinant of the same state, in x2c-QZVPPall with diffuse s to f functions (on H, x2c-TZVPPall with diffuse s and p). The empty orbitals are cut to the natural ones with fillings over about 10⁻⁴, and MP2 adds the rest. The valence is correlated, with the outer core of groups 1 to 12 and the filled d shell of groups 13 and 14. It isn't extrapolated to a complete basis.", "shared_terms": "Every method's value includes the same spin–orbit shift, from two-component X2C with Boettger's screening, in a split-valence basis, with 30% exact and 70% non-collinear Slater exchange, whose spin part is scaled where a transition metal's spin would otherwise change. In tests that scaling itself lowered a state by up to 0.14 eV (2% of an ionisation energy), and which states had it isn't recorded. The shift can also miss much of a degenerate level's lowering, which matters most in small radicals of heavy metals. Adiabatic values and thresholds are for 0 K, with the same unscaled zero-point energies. Vertical ones have none. An affinity is positive where the anion lies below the neutral.", "neutrals_whose_search_was_refined_in_PBE0-D3(BJ)_in_dft": ["Ir(C4H6)", "1,3-C4H6"]}, "checks_against_measurements": ["On 24 measured vertical ionisation energies of transition metals' compounds (d⁰ and d¹⁰ halides and oxides, metallocenes and two carbonyls), ωB97M-V is off by a mean of 0.22 eV (2.3%), which passes the limit of 5% that was set beforehand, as do its trends. It had no case like this one, so this counts as unchecked.", "On 23 measured adiabatic ionisation energies of transition metals' compounds (small oxides, carbonyls, Cp compounds and three monofluorides), ωB97M-V is off by a mean of 0.22 eV (2.9%), which passes the limit of 5% that was set beforehand, as do its trends. It had no case like this one, so this counts as unchecked.", "On 36 measured adiabatic electron affinities of transition metals' compounds (mostly oxides and carbonyls, with only two halides), ωB97M-V is off by a mean of 0.20 eV (9.8%), which passes the limit of 12% that was set beforehand, as do its trends. It had no case like this one, so this counts as unchecked.", "On 14 measured vertical detachment energies (two thirds of them of metal halides' closed-shell anions), ωB97M-V is off by a mean of 0.13 eV (2.7%), but that is too few to judge. It gave no value for 1 more. Its mean signed error is -2.0%, and its largest is 0.22 eV. Its differences between related molecules are 17% off, and 5 of the 5 that are clearly not zero have the right sign. The other methods' mean errors are PBE0-D3(BJ) 11.1% on 14, r²SCAN-D4 15.0% on 14, B2GP-PLYP-D3(BJ) 5.4% on 14, CCSD(T) 1.2% on 14.", "On 16 measured thresholds of dissociative ionisation (of halomethanes, three hydrides and three carbonyls), ωB97M-V is off by a mean of 0.25 eV (2.1%), which passes the limit of 3% that was set beforehand, as do its trends. It had no case like this one, so this counts as unchecked.", "Vertical affinities and the other thresholds have no check of their own."], "check_of_the_search": "120 of these molecules, of up to 25 atoms, were drawn at random and calculated again from other starts, with twice the search. Of 63 main-group ones, 59 kept their ionisation energies and adiabatic affinity within 0.05 eV (about 0.5% of an ionisation energy), and in 1 a value changed by over 0.2 eV or only one search found the ion. Of 57 with a transition metal, 54 kept their ionisation energies and adiabatic affinity within 0.05 eV (about 0.5% of an ionisation energy), and in none a value changed by over 0.2 eV or only one search found the ion.", "check_in_a_second_code": "Psi4 1.11 repeated ωB97M-V's single points for 56 small molecules drawn at random, from its own first guess and with no search for the electronic state. Of 99 adiabatic ionisation energies and affinities, 88 agree within 0.02 eV (about 0.2% of an ionisation energy, or 1% of an affinity), and 9 differ by over 0.1 eV. In 8 of those Psi4's total energies are the higher, as they would be if it stopped in a higher state. The median difference is 0.3 meV. ", "doubts": ["Some of these results are doubtful; see the notes after them."], "ionisation": {"vertical_ionisation_energy": {"eV": {"ωB97M-V": 6.37, "PBE0-D3(BJ)": 6.49, "r²SCAN-D4": 6.65, "B2GP-PLYP-D3(BJ)": 6.4, "CCSD(T)": 6.49}, "agreement": "They agree on its sign, and span 0.28 eV (4% of ωB97M-V's).", "of_which_eV": {"spin–orbit": 0.05}}, "adiabatic_ionisation_energy": {"eV": {"ωB97M-V": 6.19, "PBE0-D3(BJ)": 6.26, "r²SCAN-D4": 6.42, "B2GP-PLYP-D3(BJ)": 6.18, "CCSD(T)": 6.27}, "agreement": "They agree on its sign, and span 0.24 eV (4% of ωB97M-V's).", "of_which_eV": {"zero-point": 0.05, "spin–orbit": 0.07}}, "the_ion's_relaxation_from_the_neutral's_structure_in_ωB97M-V_eV": -0.25, "the_orbital_that_is_emptied_in_ωB97M-V": {"percent_on": {"Ir 6s": 47, "C 2p": 24, "Ir 5d": 22, "beyond the free atoms' filled and partly filled shells": 6}, "rms_radius_Å": 1.9, "without_that_electron_it_is_a": "singlet"}}, "attachment": {"vertical_electron_affinity": {"eV": {"ωB97M-V": 0.49, "PBE0-D3(BJ)": 0.54, "r²SCAN-D4": 0.58, "B2GP-PLYP-D3(BJ)": 0.52, "CCSD(T)": 0.56}, "agreement": "They agree on its sign, and span 0.09 eV (18% of ωB97M-V's).", "of_which_eV": {"spin–orbit": 0.03}}, "adiabatic_electron_affinity": {"eV": {"ωB97M-V": 1.06, "PBE0-D3(BJ)": 1.07, "r²SCAN-D4": 1.07, "B2GP-PLYP-D3(BJ)": 1.18, "CCSD(T)": 1.22}, "agreement": "They agree on its sign, and span 0.16 eV (15% of ωB97M-V's).", "of_which_eV": {"zero-point": 0.09, "spin–orbit": -0.03}}, "anion's_vertical_detachment_energy": {"eV": {"ωB97M-V": 0.96, "PBE0-D3(BJ)": 1.01, "r²SCAN-D4": 1.15, "B2GP-PLYP-D3(BJ)": 1.26, "CCSD(T)": 1.3}, "agreement": "They agree on its sign, and span 0.34 eV (35% of ωB97M-V's).", "of_which_eV": {"spin–orbit": -0.18}}, "the_ion's_relaxation_from_the_neutral's_structure_in_ωB97M-V_eV": -0.55, "the_extra_electron's_orbital_in_the_relaxed_anion_in_ωB97M-V": {"percent_on": {"Ir 5d": 62, "Ir 6s": 32}, "rms_radius_Å": 1.6, "without_that_electron_it_is_a": "doublet"}}, "breaking": {"a_threshold_is": "The least energy that an electron has to bring, for two parts at rest in their lowest forms. An ion can appear later than that, since no barrier or rate of breaking is calculated, and attachment happens only at the molecule's resonances, which aren't calculated either. A negative threshold means that the step gives out energy. To break a bond into neutrals or an ion pair, an electron usually has to excite the molecule first, which can take several eV more than the energy given. Only the breaks that are listed were calculated, and another, such as one within a ligand or the loss of H2 or HX, may need less.", "breaks": [{"parts": [{"species": "Ir", "name": "iridium atom", "spins": {"Ir": "quartet", "Ir⁺": "quintet", "Ir⁻": "triplet"}, "in_ωB97M-V_eV": {"adiabatic ionisation energy": 8.86, "adiabatic electron affinity": 1.39}}, {"species": "1,3-C4H6", "name": "1,3-butadiene", "spins": {"1,3-C4H6": "singlet", "1,3-C4H6⁺": "doublet"}, "in_ωB97M-V_eV": {"adiabatic ionisation energy": 8.76}, "notes": ["No form of 1,3-C4H6⁻ was found that holds its electron and lies less than 1 eV above 1,3-C4H6, in ωB97X-D3(BJ) and without zero-point energy."]}], "thresholds": [{"bond dissociation energy at 0 K": "Ir(C4H6) → Ir + 1,3-C4H6", "eV": {"ωB97M-V": 2.0, "PBE0-D3(BJ)": 2.26, "r²SCAN-D4": 2.52, "B2GP-PLYP-D3(BJ)": 2.37, "CCSD(T)": 2.28}, "agreement": "They agree on its sign, and span 0.52 eV (26% of ωB97M-V's).", "of_which_eV": {"zero-point": -0.06, "spin–orbit": -0.44}}, {"dissociative ionisation": "e⁻ + Ir(C4H6) → Ir⁺ + 1,3-C4H6 + 2 e⁻", "eV": {"ωB97M-V": 10.86, "PBE0-D3(BJ)": 11.12, "r²SCAN-D4": 11.36, "B2GP-PLYP-D3(BJ)": 11.18, "CCSD(T)": 10.95}, "agreement": "They agree on its sign, and span 0.50 eV (5% of ωB97M-V's).", "of_which_eV": {"zero-point": -0.06, "spin–orbit": -0.38}, "dissociation_energy_of_Ir(C4H6)⁺_into_these_in_ωB97M-V_eV": 4.67}, {"dissociative ionisation": "e⁻ + Ir(C4H6) → Ir + 1,3-C4H6⁺ + 2 e⁻", "eV": {"ωB97M-V": 10.76, "PBE0-D3(BJ)": 10.94, "r²SCAN-D4": 11.14, "B2GP-PLYP-D3(BJ)": 11.17, "CCSD(T)": 11.31}, "agreement": "They agree on its sign, and span 0.55 eV (5% of ωB97M-V's).", "of_which_eV": {"zero-point": -0.08, "spin–orbit": -0.44}, "dissociation_energy_of_Ir(C4H6)⁺_into_these_in_ωB97M-V_eV": 4.57}, {"dissociative attachment": "e⁻ + Ir(C4H6) → Ir⁻ + 1,3-C4H6", "eV": {"ωB97M-V": 0.61, "PBE0-D3(BJ)": 0.85, "r²SCAN-D4": 0.93, "B2GP-PLYP-D3(BJ)": 0.87, "CCSD(T)": 0.63}, "agreement": "They agree on its sign, and span 0.32 eV (52% of ωB97M-V's).", "of_which_eV": {"zero-point": -0.06, "spin–orbit": -0.22}, "dissociation_energy_of_Ir(C4H6)⁻_into_these_in_ωB97M-V_eV": 1.67}, {"ion pair": "e⁻ + Ir(C4H6) → Ir⁻ + 1,3-C4H6⁺ + e⁻", "eV": {"ωB97M-V": 9.36, "PBE0-D3(BJ)": 9.53, "r²SCAN-D4": 9.55, "B2GP-PLYP-D3(BJ)": 9.67, "CCSD(T)": 9.66}, "agreement": "They agree on its sign, and span 0.31 eV (3% of ωB97M-V's).", "of_which_eV": {"zero-point": -0.08, "spin–orbit": -0.22}}]}], "notes": ["In ωB97M-V the lowest dissociative ionisation here is e⁻ + Ir(C4H6) → Ir + 1,3-C4H6⁺ + 2 e⁻, at 10.76 eV. Another is lower in CCSD(T)."]}, "structures": [{"species": "Ir(C4H6)", "spin": "doublet", "⟨S²⟩_in_ωB97M-V": 0.76, "in_ωB97X-D3(BJ)": {"parts": [{"part": "Ir", "count": 1, "Hirshfeld_charge_e": 0.06, "Hirshfeld_spin": 0.84}, {"part": "C4H6", "count": 1, "distances_Å": {"Ir–C": [2.024, 2.024, 2.209, 2.21]}, "Hirshfeld_charge_e": -0.05, "Hirshfeld_spin": 0.16}], "zero_point_energy_eV": 2.394, "atoms_Å": "Ir 0.000 0.000 0.000; C -1.924 -0.370 0.509; C -1.263 -0.195 1.802; C -0.091 -0.916 2.008; C 0.357 -1.773 0.909; H -2.662 0.390 0.257; H -2.243 -1.366 0.205; H -1.515 0.621 2.472; H 0.558 -0.659 2.838; H -0.303 -2.559 0.546; H 1.393 -2.103 0.969"}}, {"species": "Ir(C4H6)⁺", "spin": "singlet", "spins_relaxed": ["singlet", "triplet"], "starts_relaxed": {"by the learned potential": 22, "by DFT": 3}, "in_ωB97X-D3(BJ)": {"parts": [{"part": "Ir", "count": 1, "Hirshfeld_charge_e": 0.53}, {"part": "C4H6", "count": 1, "distances_Å": {"Ir–C": [2.06, 2.06, 2.074, 2.074]}, "Hirshfeld_charge_e": 0.47}], "zero_point_energy_eV": 2.445, "atoms_Å": "Ir 0.000 0.000 0.000; C -1.973 -0.468 0.366; C -1.289 -0.231 1.607; C -0.084 -0.976 1.828; C 0.313 -1.880 0.783; H -2.705 0.276 0.064; H -2.201 -1.474 0.028; H -1.525 0.606 2.256; H 0.577 -0.694 2.641; H -0.384 -2.597 0.360; H 1.344 -2.224 0.802"}}, {"species": "Ir(C4H6)⁻", "spin": "singlet", "spins_relaxed": ["singlet", "triplet"], "electronic_energies_of_other_low_spins_over_this_one_eV": {"triplet": {"ωB97M-V": 0.27, "PBE0-D3(BJ)": 0.27, "r²SCAN-D4": 0.24, "B2GP-PLYP-D3(BJ)": 0.4}}, "starts_relaxed": {"by the learned potential": 28, "by DFT": 6}, "in_ωB97X-D3(BJ)": {"parts": [{"part": "Ir", "count": 1, "Hirshfeld_charge_e": -0.35}, {"part": "C4H6", "count": 1, "distances_Å": {"Ir–C": [1.999, 2.0, 2.858, 2.858]}, "Hirshfeld_charge_e": -0.65}], "zero_point_energy_eV": 2.308, "atoms_Å": "Ir 0.000 0.000 0.000; C -1.255 0.983 1.207; C -0.742 0.856 2.623; C 0.377 0.168 2.828; C 1.068 -0.444 1.631; H -1.333 2.053 0.935; H -2.283 0.577 1.147; H -1.283 1.320 3.453; H 0.793 0.046 3.832; H 1.161 -1.537 1.775; H 2.103 -0.057 1.562"}}], "notes_on_the_results": {"doubts": ["ωB97M-V is 0.55 eV from CCSD(T) for e⁻ + Ir(C4H6) → Ir + 1,3-C4H6⁺ + 2 e⁻, so the main value is unsure.", "CCSD(T) is unsure, since its triples move it by 0.76 eV for e⁻ + Ir(C4H6) → Ir⁺ + 1,3-C4H6 + 2 e⁻ (and over 0.6 eV for 1 more threshold).", "The spin–orbit shift, which is only rough for a transition metal's ions, is 0.44 eV for e⁻ + Ir(C4H6) → Ir + 1,3-C4H6⁺ + 2 e⁻ (and over 0.3 eV for 2 more thresholds).", "The methods disagree on the spin of Ir⁺: the triplet is lower in ωB97M-V, by up to 0.13 eV. The relaxed Ir⁺ is taken as the quintet in every method."]}, "run_times": ["ωB97X-D3(BJ) relaxations of a neutral species, with its vibrations, and its single points in four functionals and with spin–orbit coupling, and its ions at that structure, its Hartree–Fock orbitals and its dipole in small fields, in PySCF (11 atoms): 962 s on 8 vCPUs (Intel Xeon).", "CCSD(T) in a quadruple-zeta basis, in PySCF, 6 runs (11 atoms): 238 to 1,944 s each on 16 vCPUs (AMD EPYC, Intel Xeon).", "search over the ions' shapes, conformers and spins, with the learned potential OrbMol-v2, 2 runs (10 to 11 atoms): 49 to 75 s each on 4 vCPUs (AMD EPYC).", "ωB97X-D3(BJ) relaxations of a cation, with its vibrations, and its single points in four functionals and with spin–orbit coupling, in PySCF (11 atoms): 539 s on 8 vCPUs (AMD EPYC).", "ωB97X-D3(BJ) relaxations of an anion, with its vibrations, and its single points in four functionals and with spin–orbit coupling, in PySCF (11 atoms): 960 s on 8 vCPUs (AMD EPYC).", "ωB97X-D3(BJ) relaxations of a neutral species, with its vibrations, and its single points in four functionals and with spin–orbit coupling, and its ions at that structure, its Hartree–Fock orbitals and its dipole in small fields, in PySCF, 2 runs (1 to 10 atoms): 168 to 207 s each on 4 vCPUs (AMD EPYC).", "CCSD(T) in a quadruple-zeta basis, in PySCF, 3 runs (1 atoms): 50 to 87 s each on 4 vCPUs (AMD EPYC).", "ωB97X-D3(BJ) relaxations of a cation, with its vibrations, and its single points in four functionals and with spin–orbit coupling, in PySCF, 2 runs (1 to 10 atoms): 110 to 285 s each on 4 vCPUs (AMD EPYC).", "ωB97X-D3(BJ) relaxations of an anion, with its vibrations, and its single points in four functionals and with spin–orbit coupling, in PySCF (1 atoms): 156 s on 4 vCPUs (Intel Xeon).", "CCSD(T) in a quadruple-zeta basis, in PySCF, 2 runs (10 atoms): 155 to 211 s each on 8 vCPUs (AMD EPYC).", "ωB97X-D3(BJ) relaxations of an anion, in PySCF (10 atoms): 63 s on 4 vCPUs (AMD EPYC)."]}